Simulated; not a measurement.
{"formula": "YPt4Au", "space_group": "F-43m", "property": "electric field gradients and quadrupole couplings", "method": {"name": "r²SCAN", "program": "dft", "known_error": "These runs use's own PAW data, which differ from the ground state's."}, "notes": ["The gradients are for atoms at rest. Vzz is the tensor's principal value of largest size.", "Spin–orbit coupling is left out, which can move the gradients at and beside Pt and Au. In our tests it moved some heavy elements' by next to nothing, and Bi's in Bi₂Se₃ by over half.", "We haven't compared a gradient at Pt with measurement, so the known error doesn't cover it."], "values": {"sites": {"Y": {"Vzz_1e21_V_per_m2": 0.0}, "Pt": {"Vzz_1e21_V_per_m2": -17.3, "asymmetry": 0.0, "Vzz_axis": "along ⟨111⟩"}, "Au": {"Vzz_1e21_V_per_m2": 0.0}}}, "structure": {"cell": {"a": 7.518}, "sites": [["Y", "4a", 0, 0, 0], ["Pt", "16e", 0.6245, 0.6245, 0.6245], ["Au", "4c", 0.25, 0.25, 0.25]], "relaxed_in": "r²SCAN", "starting_structure": "a calculated one from the Alexandria database"}, "ground_state": {"method": "r²SCAN", "program": "dft", "energy_above_hull_meV_per_atom": 0, "magnetic_order": "none"}, "notes_on_the_results": {"notes": ["Among the atoms of Pt, Vzz lies along 4 different directions.", "By Löwdin's projections in the DFT code, Pt's d orbitals hold 8.99 electrons, and dxy + dx²−y² − (dxz + dyz)/2 − dz² is +0.20, with z along the axis of Vzz. These counts move charge from anions to cations, so they compare only between sites with like neighbours, and to about 0.03 electron. A positive imbalance makes Vzz more positive, but uneven p orbitals, which aren't counted, often outweigh it.", "The gradient at Pt is what is left of large parts that cancel.", "The remaining notes are on the crystal's structure and ground state.", "Spin–orbit coupling takes the ground state's density of states at the Fermi level from 0.47 to 0.57 per eV per atom."]}, "run_times": {"this_property": ["r²SCAN single point with electric field gradients (6 atoms, 16×16×16 k-mesh): 63 s on 4 vCPUs (Intel Xeon).", "r²SCAN single point with electric field gradients on a coarser k-mesh as a check (6 atoms, 12×12×12 k-mesh): 28 s on 4 vCPUs (Intel Xeon).", "r²SCAN single point (6 atoms, 1,024 k-points): 10 s on 4 vCPUs (AMD EPYC).", "Together these used 6.7 vCPU-minutes."]}}